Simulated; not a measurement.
{"formula": "La2CoCuGa", "space_group": "P2_1/m", "property": "plasma frequency and Fermi velocity", "method": {"name": "r²SCAN", "program": "The DFT code and BoltzTraP2 26.3.1", "known_error": "In our tests on 28 metals, its plasma frequencies missed the measured ones by 13% in the median and were mostly too high, most of all in the magnets Fe and FeSn, at 1.7 and 2.6 times the measured."}, "notes": ["BoltzTraP2 interpolated the bands from 2567 irreducible k-points. The sums over the Fermi surface are at 300 K, without spin–orbit coupling. The plasma frequency is Drude's, unscreened. All electrons are taken to have one mean free path λ, which isn't calculated. Correlations that make electrons heavier are left out.", "These are the figures of the magnetic order that is given, and can change much with that order.", "The remaining notes are on the crystal's structure and ground state.", "r²SCAN puts the magnetic metals Cr, Fe and Co too low in energy beside many of their compounds, so one that has been made can seem unstable, most of all where that element is among its competing phases.", "r²SCAN can give a metal moments that are too large, or that the real one lacks, and can choose the wrong order."], "values": {"plasma_frequency_eV": 2.04, "rms_fermi_velocity_1e5_m_per_s": 2.12, "resistivity_times_mean_free_path_1e-16_ohm_m2": 27.7, "lowest_plasma_frequency_eV": 1.56, "highest_plasma_frequency_eV": 2.71, "resistivity_times_mean_free_path_along_best_axis_1e-16_ohm_m2": 15.7, "resistivity_times_mean_free_path_along_worst_axis_1e-16_ohm_m2": 50.5}, "structure": {"cell": {"a": 7.951, "b": 4.244, "c": 7.374, "beta": 112.71}, "sites": [["La", "2e", 0.1619, 0.25, 0.379], ["La", "2e", 0.2857, 0.25, 0.9252], ["Co", "2e", 0.9352, 0.25, 0.9439], ["Cu", "2e", 0.5862, 0.25, 0.3474], ["Ga", "2e", 0.5864, 0.25, 0.7087]], "relaxed_in": "r²SCAN", "starting_structure": "a calculated one from the Alexandria database"}, "ground_state": {"method": "r²SCAN", "program": "dft", "energy_above_hull_meV_per_atom": 88, "magnetic_order": "antiferromagnetic"}, "notes_on_the_results": {"notes": ["The plasma frequency is 2.71 eV along b, 1.63 at 11° from [101] and 1.56 at 7° from [10−1], with a root mean square of 2.04. On their own k-mesh, these sums have 0.81 states per eV and atom at the Fermi level.", "The resistivity times λ is 15.7 × 10⁻¹⁶ Ω m² along b, 39.9 at 15° from the normal to the bc plane and 50.5 at 15° from c, with a harmonic mean of 27.7."]}, "run_times": {"this_property": ["r²SCAN single point with band energies, 18 runs (20 atoms, 192 k-points, spin-polarised): from 71 s (bands at 52 k-points) to 3.4 min (bands at 320 k-points) on 16 vCPUs (AMD EPYC), summing to 41 min.", "BoltzTraP2, band interpolation and Boltzmann transport, 5 runs (20 atoms, 26 bands): from 5 s (52 irreducible k-points) to 34 s (2,567 irreducible k-points) on 4 vCPUs (AMD EPYC), summing to 59 s.", "Together these used 11 vCPU-hours."]}}